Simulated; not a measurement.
{"formula": "CaSe", "space_group": "Fm-3m", "property": "the optical frequencies, with the atoms that move in each", "method": {"name": "lattice dynamics at Γ, starting from the crystal as relaxed in LDA", "program": "our DFT code", "run_in": "LDA", "as_run": ["Our DFT code calculated the vibrations at Γ by perturbation theory in LDA, for the relaxed crystal."], "in_general": "The harmonic frequencies at the zone centre of the primitive cell are calculated in the ground state's own method and magnetic order, for a metal or an insulator. They leave out the longitudinal shift, anharmonicity and the rest of the zone, so they can't show that a crystal is stable. Against 15 or more crystals' measurements, r²SCAN's and HSE06's highest frequency was typically 2 or 3% off, more if soft. Our DFT code gives the force constants, or VASP the forces on displaced atoms, from which our own scripts take them. The scripts impose the crystal's symmetry and the acoustic sum rule, and find the modes."}, "notes": ["Our DFT code calculated the vibrations at Γ by perturbation theory in LDA, for the relaxed crystal."], "structure": {"cell": {"a": 5.792}, "sites": [["Ca", "4a", 0, 0, 0], ["Se", "4b", 0.5, 0.5, 0.5]], "relaxed_in": "LDA", "starting_structure": "a measured one from the Crystallography Open Database"}, "values": {"lowest_optical_vibration_at_Γ_in_cm⁻¹": 191, "highest_vibration_at_Γ_without_the_longitudinal_shift_in_cm⁻¹": 191}, "notes_on_the_results": {"notes": ["Optical vibrations at Γ in cm⁻¹: 191 (×3). Its kinetic energy is 66% Ca and 34% Se. In a polar crystal these are the transverse frequencies.", "Each element's frequency in cm⁻¹, if one of its atoms moved in every primitive cell, all in step, with the other atoms held, as a root mean square over sites and directions: Ca 156 and Se 111. The root mean square of all the frequencies at Γ, with the three acoustic ones as zero, is 135 cm⁻¹."]}, "run_times": {"this_calculation": ["Our DFT code, LDA DFPT Γ-point phonons with their ground state (2 atoms, 7×7×7 k-mesh): 3 s on 4 vCPUs (Intel Xeon)."]}}